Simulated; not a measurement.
{"formula": "C6H6Cl2CuN4", "space_group": "P2_1", "property": "band gap", "method": {"name": "HSE06, without phonons or spin–orbit coupling", "program": "dft", "known_error": "In our tests on 44 magnetic insulators of 3d metals, HSE06 missed the measured gap, mostly an edge of absorption, by 0.7 eV on average, and was usually too wide."}, "notes": ["Whether the gap is direct is judged in the zone of the magnetic cell, which is twice as large as the crystal's primitive cell and folds its bands.", "Excitations within a partly filled d shell can absorb light far below this gap.", "The remaining notes are on the crystal's structure and ground state.", "r²SCAN binds monovalent Cu in halides too weakly against divalent Cu and the metal, by 0.3 to 0.5 eV for each Cu atom in our tests against measurement. So it makes the real CuCl, CuBr and CuI unstable, and halides with less Cu too stable.", "r²SCAN+rVV10 can choose the wrong magnetic order, or give one to a crystal that really has none."], "structure": {"cell": {"a": 3.744, "b": 14.715, "c": 7.607, "beta": 93.14}, "sites": [["Cu", "2a", 0.1393, 0.0017, 0.3571], ["C", "2a", -0.0119, 0.1515, 0.6415], ["C", "2a", 0.0667, 0.157, 0.8194], ["C", "2a", 0.2817, 0.3129, 0.3225], ["C", "2a", 0.2809, 0.0297, 0.7197], ["C", "2a", 0.3993, 0.3369, 0.4903], ["C", "2a", 0.4469, 0.9448, 0.6842], ["N", "2a", 0.1236, 0.0721, 0.5809], ["N", "2a", 0.2478, 0.079, 0.8662], ["N", "2a", 0.3824, 0.382, 0.2144], ["N", "2a", 0.4337, 0.9191, 0.5157], ["H", "2a", 0.0048, 0.2082, 0.914], ["H", "2a", 0.1593, 0.6978, 0.4448], ["H", "2a", 0.1368, 0.2541, 0.2726], ["H", "2a", 0.323, 0.3869, 0.0817], ["H", "2a", 0.3524, 0.0638, 0.9896], ["H", "2a", 0.3697, 0.3025, 0.6134], ["Cl", "2a", 0.1283, 0.8992, 0.1354], ["Cl", "2a", 0.2829, 0.5964, 0.7706]], "relaxed_in": "r²SCAN+rVV10", "starting_structure": "a measured one from the Crystallography Open Database"}, "values": {"band_gap_eV": 2.87, "gap_type": "indirect, but nearly direct", "least_direct_gap_eV": 2.88, "sizes_of_the_largest_moments_within_atomic_spheres_μB": {"Cu": 0.7}}, "ground_state": {"method": "r²SCAN+rVV10", "program": "dft", "energy_above_hull_meV_per_atom": 180, "band_gap_eV": 1.47, "magnetic_order": "antiferromagnetic"}, "run_times": {"this_property": ["HSE06 single point with band energies (76 atoms, 10 k-points, bands at 7 k-points, spin-polarised): 3.3 min on 32 vCPUs (Intel Xeon)."]}}